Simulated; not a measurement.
{"formula": "FrMn4O8", "space_group": "C2/m", "property": "magnetic ground state among collinear orders", "method": {"name": "r²SCAN+U (U = 1.7 eV on Mn)", "program": "dft", "known_error": "On oxides and halides with a U in our tests, it told rightly whether a magnet has a net moment or is an antiferromagnet in 158 of 184, missed measured ordered moments by 0.3 μB on average, and gave an order to 10 of 11 that really have none."}, "notes": ["The moments are spins alone, and a site's is that within a sphere whose radius is about 0.4 of its atom's shortest bond.", "A label such as Mn1 counts that element's sites, in the structure's order.", "The values with spin–orbit coupling rest on a further run, with no atom moved and the spins started along c. All the others leave it out.", "Nearly all the compounds of Fr from which the hull is built are copies of like elements' compounds, so a missing competing phase is likelier than usual.", "In our tests on oxides, the gap in r²SCAN with a U missed measured ones by 0.5 eV on average, and was about as often too wide as too narrow."], "caution": "Some of these results are doubtful; see the notes after them.", "values": {"magnetic_order": "ferrimagnetic", "kind_of_order_is_decided_in_this_method": false, "net_moment_μB_per_formula_unit": 1.0, "magnetisation_T": 0.054, "site_moments_μB": {"Mn1": 2.64, "Mn2": 3.3, "Mn3": -2.57}, "with_spin_orbit": {"sizes_of_spin_moments_μB": {"Mn": {"from": 2.57, "to": 3.3}}, "net_spin_moment_μB_per_formula_unit": 1.0}, "without_it_on_the_same_k_points": {"sizes_of_spin_moments_μB": {"Mn": {"from": 2.57, "to": 3.3}}, "net_spin_moment_μB_per_formula_unit": 1.0}, "list_of_orders": [{"order": "spins opposed in half of the Mn1–Mn3 pairs at 2.88 Å, half of the Mn2–Mn3 pairs at 2.88 Å and all of the Mn1–Mn2 pairs at 7.60 Å", "energy_meV_per_magnetic_atom": -6.3}, {"order": "spins opposed in half of the Mn1–Mn3 pairs at 2.88 Å, half of the Mn2–Mn3 pairs at 2.88 Å and none of the Mn1–Mn2 pairs at 7.60 Å", "energy_meV_per_magnetic_atom": -6.3}, {"order": "the ground state's order (spins opposed in all of the Mn1–Mn3 pairs at 2.88 Å, all of the Mn2–Mn3 pairs at 2.88 Å and none of the Mn1–Mn2 pairs at 7.60 Å)", "energy_meV_per_magnetic_atom": -5.9}, {"order": "parallel spins", "energy_meV_per_magnetic_atom": 0}]}, "structure": {"cell": {"a": 9.902, "b": 5.846, "c": 8.167, "beta": 114.57}, "sites": [["Fr", "2a", 0, 0, 0], ["Mn", "2c", 0, 0, 0.5], ["Mn", "2d", 0, 0.5, 0.5], ["Mn", "4f", 0.25, 0.25, 0.5], ["O", "4i", 0.2135, 0, 0.632], ["O", "4i", 0.2894, 0, 0.3734], ["O", "8j", 0.0426, 0.2338, 0.3671]], "relaxed_in": "r²SCAN+U (U = 1.7 eV on Mn)", "starting_structure": "a guess, made by putting other elements into another crystal's structure, with its cell estimated from like compounds, by learned potentials and a fit to DFT's volumes"}, "ground_state": {"method": "r²SCAN+U", "program": "dft", "energy_above_hull_meV_per_atom": 6}, "notes_on_the_results": {"notes": ["By their coarse meshes of k-points, the list's energies can be several meV off.", "The magnetic order is undecided, since the lowest states are too close to rank with confidence. One of them has opposed spins and no net moment, and the values are for another. Spins are opposed in all of the Mn1–Mn3 pairs at 2.87 Å and in all of the Mn2–Mn3 pairs at 2.87 Å.", "This is the lowest state found from 23 collinear starts. The list's distances and energies, per Mn, are from rougher runs with fewer k-points, on the structure relaxed from parallel spins. With the two compared states relaxed and with the full k-points, this state lies 7.8 meV per Mn below parallel spins. The order that is lowest in the list ends 0.1 meV per Mn above this one. The list leaves out further states, from −5.9 up.", "The electrons with a U may settle in several states, and this is the lowest that a search found in this cell."]}}